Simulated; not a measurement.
{"property": "formation energy and charge levels of a defect in a 2D semiconductor or insulator", "host": "monolayer GaSe (GaSe type)", "formula": "GaSe", "defect": "the atoms of O₂ on a site of Se", "symbol": "O₂_Se", "series": ["Groups on a site of Se, in monolayer GaSe, with what is put in changing", "Monolayers with O₂ on the site of an anion, with the host changing"], "method": "Plane-wave PAW DFT in our DFT code, on a free-standing monolayer that repeats only in its plane, with no symmetry and no vibrations. r²SCAN+rVV10 made 93 rough relaxations in a cell of 48 sites at one k-point, from different sites, remade bonds, random moves and net spins, and from the lowest neutral shapes among 120 relaxations in the learned potential PET-MAD and in another. r²SCAN+rVV10 relaxed the lowest few at each charge in the main cell of 144 sites at Γ, and HSE06, which has no dispersion here, relaxed the lowest few of those, and each charge's shape at the next. r²SCAN+rVV10 also tried HSE06's lowest. rev-vdW-DF2 relaxed only r²SCAN+rVV10's lowest, or failing that HSE06's. Each of these three functionals has its own lattice, which is held. Forces were brought under 0.025 eV/Å. The charges from −2 to +2 were tried. The screened hybrid is a single point on HSE06's structure. It is r²SCAN with a share of exact exchange that follows the sheet's calculated screening, from 13% at short range to 100% at long range. Spin–orbit coupling is only in the values that name it, which are single points with any moment along the normal. Each listed charge's lowest state in the main cell was tested by our DFT code's search for lower electronic states. A charged cell is corrected to a lone defect by our own form of the dielectric-slab correction (after Komsa and others, Phys. Rev. X 4, 031044), with r²SCAN+rVV10's static polarisabilities and the far atoms' potentials.", "lab_check_and_known_error": "This kind missed its lab check for levels, sites and ionisation energies, and passed it for the type of doping. The levels were measured by tunnelling in Mo and W dichalcogenides on substrates, while these sheets are free, and are themselves uncertain by 0.1 to 0.35 eV. With spin–orbit shifts added, HSE06's one-electron levels missed 21 measured depths by 0.30 eV on average (14% of the gap, against a mark of 10%), mostly by being shallower, and ordered 87% of clearly different pairs rightly. Its charge transition levels missed 12 by 0.29 eV (15%), the screened hybrid's by 0.27 (14%), and both ordered only 55% rightly. HSE06 had the measured type of doping in 24 of 26 cases, and the site, shape or spin in 10 of 14, some of them measured on thicker crystals, and two hosts' ionisation energies missed by 3% on average. Before doubtful measurements were set aside those were 25 of 29, 10 of 15 and, for three hosts, 6%. No formation energy was checked against a measurement. In r²SCAN+rVV10, and mostly in Mo and W dichalcogenides, a cell about twice as large moved formation energies and levels by 0.02 eV on average (under 1% of the mean energy or gap), though a shallow carrier's can move by 0.2. In that functional VASP repeated 49 formation energies to 0.02 eV on average (0.7% of their mean size), and 99 levels to under 0.01 eV (0.3% of the gap). In 59 cases from across this kind, a search with three times the starts found an HSE06 state that was over 0.1 eV lower (4% of a typical gap) at 10 of 195 charges, by up to 0.85 eV, though at none in a Mo or W dichalcogenide.", "definitions": "A defect counts as named while its guests stay near their sites and no other atom leaves its own by most of a bond. Other defects of the same atoms, such as swaps, weren't searched in full. Charge transition levels are thermodynamic, between the lowest shapes and spins found at each charge, and include the weakly screened energy of charging a sheet in vacuum. Of the band gaps, only the screened hybrid's and G₀W₀'s have that energy too, so a level just beyond another method's edge (a negative depth) can be inside a free sheet's gap. The screened hybrid's depths can be a few tenths of an eV too large, as its gap is mostly wider than G₀W₀'s and lacks spin–orbit coupling. A substrate or a dielectric would narrow the gap, and make donors and acceptors shallower. A carrier spreads over the cell if its mean weight on the outer half of the atoms is over 60% of that on all. A charge that is only such a carrier isn't counted, and a method that doesn't hold a charge has no value for its levels. A defect that is positive at mid-gap acts as a donor, and one that is negative as an acceptor, while a neutral one may still be a deep trap. There two charges are given where a level lies within 0.1 eV, and a neutral defect's spread carrier counts as given up. The screening length is 2π times the in-plane polarisability. One-electron levels are Kohn–Sham eigenvalues above that method's valence band, aligned by the far atoms with no charge correction. They're among the ten bands on either side of the last filled one, less those that spread over the cell. Without spin or spin–orbit coupling each holds two electrons. HSE06's solid reservoirs have r²SCAN+rVV10's cells, which are scaled to its own minimum unless they hold layers, chains or molecules. In a limit that is rich in one of the host's elements, the monolayer sets the other's, and no further compound is considered. A method in which the monolayer is unstable against its elements has no such limits. Heights count from the bent sheet, and nearest atoms are in Å from the defect's middle, with z along the normal. Moments are Hirshfeld's. A small v is a vacancy.", "notes": ["In r²SCAN+rVV10 the level to the charge +2 lies well inside the valence band, and isn't listed.", "At the charge +1, r²SCAN+rVV10 didn't hold a further hole at the defect.", "In the screened hybrid the charge -2 is stable over less than 0.15 eV, which is within the method's error."], "host_values": {"lattice_constants_Å": {"HSE06": [3.776], "r²SCAN+rVV10": [3.751], "rev-vdW-DF2": [3.793]}, "bonds_in_HSE06_Å": {"Ga–Ga": [2.46], "Ga–Se": [2.47]}, "band_gap_eV": {"HSE06": 2.85, "screened hybrid": 3.74, "r²SCAN+rVV10": 2.59, "rev-vdW-DF2": 1.86, "r²SCAN+rVV10 with spin–orbit coupling": 2.57, "G₀W₀ from r²SCAN, on HSE06's structure": 3.68}, "valence_band_from_the_vacuum_eV": {"HSE06": -6.31, "screened hybrid": -6.79, "r²SCAN+rVV10": -6.08, "rev-vdW-DF2": -6.02, "r²SCAN+rVV10 with spin–orbit coupling": -6.06}, "static_screening_length_in_r²SCAN+rVV10_Å": 37.5, "carriers_trapped_by_the_perfect_sheet": {"about": "In the same cells and methods, the sheet with no defect was searched for a pair of holes or of electrons that traps itself, from joined atoms and broken bonds, and in HSE06 for a single carrier, from a few distortions. A positive depth means that they are lower trapped than in the band, and a negative one that the state is metastable. No barrier to trapping was calculated, and none of this was checked against a measurement.", "states": [{"carriers": "two electrons", "structure_in_HSE06": "One Ga lies 0.44 Å inwards and 0.91 Å sideways from a site of Ga, with 2 Ga at 2.42 and 2.65 Å and 2 Se at 2.49 Å. From it, that site's other neighbours are 1 Se at 3.48 Å. One Ga lies 0.45 Å inwards and 0.92 Å sideways from a site of Ga, with 2 Ga at 2.42 and 2.65 Å and 2 Se at 2.48 and 2.50 Å. From it, that site's other neighbours are 1 Se at 3.50 Å. Those two sites are 4.51 Å apart.", "transition": "(0/-2)", "below_the_conduction_band_eV": {"HSE06": -0.55, "screened hybrid": -0.11, "r²SCAN+rVV10": -0.57}}, {"carriers": "a hole", "structure_in_HSE06": "No bond is made or broken. The largest moment is 0.08 μB, on Se.", "transition": "(+1/0)", "above_the_valence_band_eV": {"HSE06": -0.27, "screened hybrid": 0.17}}, {"carriers": "two holes", "structure_in_HSE06": "Of the host's atoms, these have drawn apart: Ga–Ga from 2.46 to 4.26 Å.", "transition": "(+2/0)", "above_the_valence_band_eV": {"HSE06": -0.57, "screened hybrid": -0.21, "r²SCAN+rVV10": -0.91}}]}, "formation_energy_eV_per_formula_unit": {"HSE06": -1.42, "r²SCAN+rVV10": -1.26, "rev-vdW-DF2": -1.06}}, "formation_energy_when_neutral_eV": {"from O₂ gas and solid Se (P3_121)": {"HSE06": -3.42, "r²SCAN+rVV10": -3.98, "rev-vdW-DF2": -3.85}, "on the two limits": "They are lower bounds, since a guest's own compounds with the host's elements may form first, which can raise them by several eV.", "Ga-rich, with O from O₂ gas": {"HSE06": -4.84, "r²SCAN+rVV10": -5.24, "rev-vdW-DF2": -4.91}, "Se-rich, with O from O₂ gas": {"HSE06": -3.42, "r²SCAN+rVV10": -3.98, "rev-vdW-DF2": -3.85}}, "charge_with_the_Fermi_level_at_mid_gap": {"HSE06": "0", "screened hybrid": "0", "r²SCAN+rVV10": "0", "rev-vdW-DF2": "0"}, "charges_stable_within_the_gap": {"HSE06": [0], "screened hybrid": [0, -1, -2]}, "charge_transition_levels": [{"transition": "(0/-1)", "caution": "Some of these results are doubtful; see the notes after them.", "from_the_vacuum_eV": {"HSE06": -3.4, "screened hybrid": -3.39, "r²SCAN+rVV10": -3.45, "r²SCAN+rVV10 with spin–orbit coupling": -3.45}, "above_the_valence_band_eV": {"HSE06": 2.91, "screened hybrid": 3.4, "r²SCAN+rVV10": 2.63, "r²SCAN+rVV10 with spin–orbit coupling": 2.61}, "below_the_conduction_band_eV": {"HSE06": -0.06, "screened hybrid": 0.33, "r²SCAN+rVV10": -0.04, "r²SCAN+rVV10 with spin–orbit coupling": -0.04}, "notes_on_the_results": {"caution": ["The defect overlaps its images, so this value depends on the cell's size. In r²SCAN+rVV10 it moves by +0.18 eV from Γ to the zone's boundary."]}}, {"transition": "(-1/-2)", "caution": "Some of these results are doubtful; see the notes after them.", "from_the_vacuum_eV": {"HSE06": -2.98, "screened hybrid": -3.14, "r²SCAN+rVV10": -2.97, "r²SCAN+rVV10 with spin–orbit coupling": -2.97}, "above_the_valence_band_eV": {"HSE06": 3.33, "screened hybrid": 3.66, "r²SCAN+rVV10": 3.11, "r²SCAN+rVV10 with spin–orbit coupling": 3.09}, "below_the_conduction_band_eV": {"HSE06": -0.48, "screened hybrid": 0.08, "r²SCAN+rVV10": -0.52, "r²SCAN+rVV10 with spin–orbit coupling": -0.52}, "notes_on_the_results": {"caution": ["The defect overlaps its images, so this value depends on the cell's size. In r²SCAN+rVV10 it moves by -0.15 eV from Γ to the zone's boundary. In HSE06 and the screened hybrid the perfect sheet's own level for trapped electrons is deeper than this one or within 0.2 eV of it, so in this step the defect holds them little better, if at all."]}}], "agreement_of_the_methods": "HSE06, r²SCAN+rVV10 and rev-vdW-DF2 agree on the sign of the formation energy from the elements, and span 0.56 eV, or 14% of the largest. HSE06, screened hybrid, r²SCAN+rVV10 and rev-vdW-DF2 agree on its charge at mid-gap. From the vacuum, the 3 functionals' (0/-1) levels span 0.06 eV, or 2% of HSE06's gap. From the vacuum, the 3 functionals' (-1/-2) levels span 0.17 eV, or 6% of HSE06's gap.", "states": [{"charge": 0, "method": "HSE06", "net_spin_μB": 0, "structure": "One O lies 0.06 Å from the sheet's middle plane, bridging two atoms, with 2 Ga at 1.77 Å. One O lies 0.54 Å inwards from a site of Se, with 3 Ga at 1.93 and 1.96 (×2) Å. Around a taken site of Se, Ga–Ga has closed from 3.78 to 3.23 Å and Ga–Ga has closed from 3.78 to 3.27 Å. Of the host's atoms, these have drawn apart: Ga–Ga from 2.46 to 3.45 Å.", "Bader_charges_e": ["O -1.35", "O -1.31"], "one_electron_levels_in_the_gap_eV": {"HSE06": [], "r²SCAN+rVV10 with spin–orbit coupling": ["2.30 (×2): empty"]}, "nearest_atoms": ["O -1.05 0.35 -0.17", "O 1.05 -0.35 1.72", "Ga -0.65 0.56 1.53", "Ga -0.89 0.68 -1.90", "Ga 2.65 0.60 1.10", "Ga 1.04 -2.21 1.08", "Se -2.90 -0.41 -2.75", "Se -2.69 -0.40 2.55", "Ga -2.77 -2.43 -1.32", "Se 1.11 -0.38 -2.80", "Ga -2.75 -2.43 1.15", "Se -0.77 2.85 2.40", "Se -0.86 3.01 -2.59", "Se -0.79 -3.46 2.23", "Se 2.83 -3.48 2.29", "Se 4.65 -0.34 2.28", "Se 2.84 2.80 2.27", "Ga 1.03 -2.41 -1.38", "Ga -4.55 0.69 -1.28", "Ga 2.82 0.70 -1.37", "Ga -4.49 0.69 1.20"], "next_states_found": [{"higher_by_eV": {"HSE06": 0.0}, "net_spin_μB": 0, "structure": "One O lies 0.06 Å from the sheet's middle plane, in line with a site of Ga along the normal, with 2 Ga at 1.76 Å. One O lies 0.59 Å inwards from a site of Se, with 3 Ga at 1.93 and 1.97 (×2) Å. Around a taken site of Se, Ga–Ga has closed from 3.78 to 3.25 Å and Ga–Ga has closed from 3.78 to 3.32 Å. Of the host's atoms, these have drawn apart: Ga–Ga from 2.46 to 3.47 Å."}]}, {"charge": -1, "method": "HSE06", "net_spin_μB": 1, "structure": "One O lies in the sheet's middle plane, bridging two atoms, with 2 Ga at 1.76 and 1.78 Å. One O lies 0.58 Å inwards from a site of Se, with 3 Ga at 1.92 and 1.97 (×2) Å. Around a taken site of Se, Ga–Ga has closed from 3.78 to 3.22 Å. Of the host's atoms, these have drawn apart: Ga–Ga from 2.46 to 3.44 Å.", "largest_moments_μB": ["Ga 0.07", "Ga 0.07", "Ga 0.07"], "Bader_charges_e": ["O -1.35", "O -1.32"], "one_electron_levels_in_the_gap_eV": {"HSE06": ["2.49: up, filled, 51% on Ga, 42% on Se, 7% on O"], "r²SCAN+rVV10 with spin–orbit coupling": ["0.01: filled", "2.24: filled", "2.36: empty"]}, "charge_correction_eV": 0.7, "nearest_atoms": ["O -1.07 0.60 -0.10", "O 1.07 -0.60 1.71", "Ga -0.81 0.48 -1.84", "Ga -0.59 0.35 1.59", "Ga 1.11 -2.48 1.14", "Ga 2.72 0.31 1.14", "Se -2.63 -0.68 2.54", "Se -0.71 2.65 2.52", "Se -2.78 -0.68 -2.69", "Se -0.78 2.78 -2.67", "Ga -4.42 0.41 1.21", "Ga -4.48 0.43 -1.26", "Se 1.16 -0.65 -2.68", "Se -0.72 -3.76 2.27", "Se 2.92 2.54 2.28", "Ga -2.55 3.65 1.21", "Ga -2.59 3.70 -1.26", "Se 2.92 -3.77 2.31", "Se 4.75 -0.61 2.31", "Ga 1.10 -2.74 -1.33", "Ga 2.94 0.45 -1.33"]}, {"charge": -2, "method": "HSE06", "net_spin_μB": 0, "structure": "One Ga lies 1.19 Å sideways from a site of Ga, with 1 O at 1.81 Å, 2 Ga at 2.48 and 2.50 Å and 1 Se at 2.65 Å. From it, that site's other neighbours are 1 Se at 3.47 Å. One O lies 0.16 Å from the sheet's middle plane, bridging two atoms, with 2 Ga at 1.80 and 1.83 Å. One O lies 0.21 Å inwards and 0.84 Å sideways from a site of Se, with 2 Ga at 1.79 and 1.81 Å. From it, that site's other neighbours are 1 Ga at 3.23 Å. Those two sites are 2.47 Å apart. Of the host's atoms, these have drawn apart: Ga–Ga from 2.46 to 3.14 Å. The sheet bends by 0.2 Å across the cell.", "Bader_charges_e": ["Ga +0.91", "O -1.33", "O -1.28"], "one_electron_levels_in_the_gap_eV": {"HSE06": ["0.03: filled, 69% on Se, 27% on Ga", "0.10: filled, 60% on Se, 35% on Ga, 5% on O", "0.13: filled, 63% on Se, 34% on Ga", "0.27: filled, 62% on Se, 29% on Ga, 9% on O", "0.71: filled, 47% on Ga, 41% on Se, 12% on O"], "r²SCAN+rVV10 with spin–orbit coupling": ["0.06 (×2): filled", "0.11 (×2): filled", "0.15 (×2): filled", "0.37 (×2): filled", "0.74 (×2): filled"]}, "charge_correction_eV": 2.92, "nearest_atoms": ["Ga 0.59 0.18 1.24", "O -2.87 0.87 -0.23", "O 0.50 -1.35 2.20", "Ga 0.08 -2.87 1.34", "Ga -2.20 0.43 -1.84", "Ga -1.87 0.62 1.28", "Ga 1.61 0.27 -1.02", "Se 1.58 2.35 2.39", "Se 3.67 -0.81 2.50", "Ga -3.81 3.55 -1.30", "Ga -5.69 0.25 -1.29", "Ga -5.58 0.26 1.17", "Se 1.85 -4.18 2.46", "Se -1.98 2.70 -2.73", "Ga -3.84 3.62 1.16", "Se -3.75 -0.73 2.45", "Se -4.05 -0.89 -2.74", "Se -2.11 2.74 2.59", "Ga -0.21 3.59 1.30", "Ga 3.53 3.42 1.32", "Se -1.94 -4.00 2.36", "Ga 3.68 -2.90 1.38", "Ga 5.48 0.20 1.38", "Ga -0.13 -2.92 -1.14"], "next_states_found": [{"higher_by_eV": {"HSE06": 0.16}, "net_spin_μB": 0, "structure": "One O lies in the sheet's middle plane, bridging two atoms, with 2 Ga at 1.78 and 1.80 Å. One O lies 0.54 Å inwards and 0.44 Å sideways from a site of Se, with 3 Ga at 1.82 and 2.04 (×2) Å. Of the host's atoms, these have drawn together: Ga–Ga from 3.78 to 2.56 Å. Of the host's atoms, these have drawn apart: Ga–Ga from 2.46 to 3.35 Å."}, {"higher_by_eV": {"HSE06": 0.31}, "net_spin_μB": 0, "structure": "One O lies in the sheet's middle plane, bridging two atoms, with 2 Ga at 1.76 and 1.79 Å. One O lies 0.55 Å inwards and 0.08 Å sideways from a site of Se, with 3 Ga at 1.90 and 1.97 (×2) Å. Around a taken site of Se, Ga–Ga has closed from 3.78 to 3.16 Å. Of the host's atoms, these have drawn apart: Ga–Ga from 2.46 to 3.43 Å."}]}], "lowest_neutral_shapes_of_the_search": [{"method": "r²SCAN+rVV10, roughly, in the small cell", "above_the_lowest_eV": 0.0, "net_spin_μB": 0, "structure": "One O lies 0.06 Å from the sheet's middle plane, bridging two atoms, with 2 Ga at 1.77 Å. One O lies 0.52 Å inwards from a site of Se, with 3 Ga at 1.93 and 1.96 (×2) Å. Around a taken site of Se, Ga–Ga has closed from 3.75 to 3.23 Å and Ga–Ga has closed from 3.75 to 3.25 Å. Of the host's atoms, these have drawn apart: Ga–Ga from 2.43 to 3.42 Å."}, {"method": "r²SCAN+rVV10, roughly, in the small cell", "above_the_lowest_eV": 0.02, "net_spin_μB": 0, "structure": "One O lies in the sheet's middle plane, in line with a site of Ga along the normal, with 2 Ga at 1.77 Å. One O lies 0.59 Å inwards from a site of Se, with 3 Ga at 1.93 and 1.97 (×2) Å. Around a taken site of Se, Ga–Ga has closed from 3.75 to 3.25 Å. Of the host's atoms, these have drawn apart: Ga–Ga from 2.43 to 3.46 Å."}, {"method": "r²SCAN+rVV10, roughly, in the small cell", "above_the_lowest_eV": 2.03, "net_spin_μB": 0, "structure": "One O lies 0.74 Å inwards and 0.20 Å sideways from a site of Se, with 3 Ga at 1.92 and 1.94 (×2) Å. One O lies 0.16 Å beyond the sheet's outer plane of atoms, bridging two atoms, with 1 Se at 1.77 Å and 1 Ga at 1.84 Å. Around a taken site of Se, Ga–Ga has closed from 3.75 to 3.21 Å and Ga–Ga has closed from 3.75 to 3.24 Å. Of the host's atoms, these have drawn apart: Ga–Se from 2.46 to 3.24 Å."}], "run_times": ["r²SCAN+rVV10 single point in our DFT code (48 atoms): 17 s on 4 vCPUs (AMD EPYC).", "r²SCAN+rVV10 rough relaxations of the search, up to eight in turn, in our DFT code, 18 runs (49 atoms): 76 to 1,705 s each on 4 vCPUs (AMD EPYC, Intel Xeon).", "relaxations with a learned potential, and not DFT (49 atoms): 8 s on one shared H100.", "relaxations with the learned potential PET-MAD, and not DFT (49 atoms): 163 s on 16 vCPUs (AMD EPYC).", "r²SCAN+rVV10 single point in our DFT code, 5 runs (144 to 145 atoms): 81 to 458 s each on 16 vCPUs (AMD EPYC, Intel Xeon).", "r²SCAN+rVV10 relaxation in our DFT code, 11 runs (145 atoms): 164 to 2,619 s each on 16 vCPUs (AMD EPYC, Intel Xeon).", "HSE06 single point in our DFT code (144 atoms): 18 s on one H200.", "HSE06 relaxation in our DFT code, 9 runs (145 atoms): 18 to 48 s each on one H100.", "HSE06 search for a lower electronic state in our DFT code, 4 runs (145 atoms): 77 to 85 s each on one H100.", "r²SCAN+rVV10 search for a lower electronic state in our DFT code, in which at least one calculation stopped for want of memory, 3 runs (145 atoms): 190 to 301 s each on 16 vCPUs (AMD EPYC).", "r²SCAN+rVV10 search for a lower electronic state in our DFT code, 3 runs (145 atoms): 17 to 22 s each on one H100.", "screened hybrid single point in our DFT code (144 atoms): 58 s on one H200.", "screened hybrid single point with a search for a lower electronic state in our DFT code, 3 runs (145 atoms): 87 to 201 s each on one H100.", "rev-vdW-DF2 single point in our DFT code (144 atoms): 75 s on 16 vCPUs (AMD EPYC).", "rev-vdW-DF2 relaxation with a search for a lower electronic state in our DFT code, 3 runs (145 atoms): 223 to 632 s each on 16 vCPUs (Intel Xeon).", "r²SCAN+rVV10 spin–orbit single point in our DFT code (144 atoms): 21 s on one H200.", "r²SCAN+rVV10 spin–orbit single point with a search for a lower electronic state in our DFT code, 3 runs (145 atoms): 19 to 61 s each on one H100.", "r²SCAN+rVV10 search for a lower electronic state in our DFT code (145 atoms): 528 s on 16 vCPUs (AMD EPYC)."]}